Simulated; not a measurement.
{"formula": "Zn3BeS4", "space_group": "P-43m", "property": "refractive index and optical absorption", "method": {"name": "r²SCAN by independent particles, moved to HSE06's gap, without excitons, local fields, phonons or spin–orbit coupling", "program": "dft", "known_error": "In our tests on 54 crystals with direct gaps over 1.2 eV, it missed the refractive index measured below the gap by 3% on average, while Abbe numbers were about a quarter too high, and absorption near the edge was often only half the measured."}, "notes": ["The remaining notes are on the crystal's structure and ground state.", "The gap in r²SCAN is typically 20 to 30% too narrow, by our tests."], "structure": {"cell": {"a": 5.26}, "sites": [["Zn", "3c", 0, 0.5, 0.5], ["Be", "1a", 0, 0, 0], ["S", "4e", 0.2356, 0.2356, 0.2356]], "relaxed_in": "r²SCAN", "starting_structure": "a calculated one from the Alexandria database"}, "values": {"refractive_index_at_long_wavelengths": 2.28, "electronic_permittivity": 5.18, "refractive_index_at_589_nm": 2.35, "abbe_number": 23, "onset_of_direct_absorption_at_1_per_μm_eV": 4.04, "onset_above_band_gap_eV": 0.02, "onset_of_direct_absorption_at_10_per_μm_eV": 4.98, "direct_absorption_at_589_nm_per_μm": 0, "efficiency_of_an_ideal_solar_cell_0.5_μm_thick_by_direct_absorption_percent": 0.0}, "ground_state": {"method": "r²SCAN", "program": "dft", "energy_above_hull_meV_per_atom": 20, "magnetic_order": "none"}, "notes_on_the_results": {"notes": ["Every transition is moved up by 0.63 eV, which makes the least direct gap 4.02 eV, as in HSE06. That is also its band gap.", "The transition across r²SCAN's least direct gap, at Γ, is allowed: its Kane energy 2|p|²/m is 11.49 eV, as a mean over polarisations. That is summed over the 3 transitions within about 0.03 eV of the lowest.", "Up to 11 eV, the mean ε₂, smoothed, has peaks of 16 at 7.0 eV and 9.2 at 8.5 eV.", "The onsets share the error of HSE06's gap. In our tests on crystals other than halides to which it gave 4 to 6 eV, HSE06 missed 14 measured band gaps by 0.4 eV on average, nearly always too narrow, and 28 edges of absorption by as much, either way."]}, "run_times": {"this_property": ["HSE06 single point (8 atoms, 32 k-points): 8 s on 16 vCPUs (AMD EPYC).", "r²SCAN single point with independent-particle optics, 2 runs (8 atoms, 108 k-points): 6 s (1 k-point for the optics, 15 empty bands) and 21 s (30 empty bands) on 4 vCPUs (AMD EPYC).", "Together these used 3.9 vCPU-minutes."]}}